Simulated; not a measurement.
{"formula": "Sc2O3", "space_group": "R-3c", "property": "surface energy and band edges", "of": {"face": "(0 1 -1 2)", "termination": "O, with Sc at 0.34 Å beneath it as cut"}, "method": {"name": "r²SCAN on a slab, with HSE06 for the band edges that are marked so", "program": "dft", "known_error": "In our tests on ten faces, ionisation energies were on average 0.4 eV off in HSE06 and 0.8 in r²SCAN, and up to 1.1 and 1.7 too low (MgO), and seven faces' affinities 0.3 and 0.4 eV off on average, and up to 0.9 and 1.2; the surface energy is untested."}, "notes": ["The band edges are the crystal's own, and leave out the face's states in the gap.", "The cut breaks 13.3 Sc–O (2.06 Å) bonds per nm², for the two new faces together.", "The slab is bare and stoichiometric. A learned potential (PET-OMat) chose its cut and starting positions, from which r²SCAN relaxed it, with its middle held. A reconstruction may have been missed.", "The remaining notes are on the crystal's structure and ground state.", "The gap in r²SCAN is typically 20 to 30% too narrow, by our tests."], "caution": "The crystal's structure or ground state is in some doubt; see the notes after the results.", "structure": {"cell": {"a": 5.333, "c": 14.222}, "sites": [["Sc", "12c", 0, 0, 0.1441], ["O", "18e", 0.2992, 0, 0.25]], "relaxed_in": "r²SCAN", "starting_structure": "a calculated one from the Materials Project", "slab": {"atoms": 50, "thickness_A": 19.4, "surface_cell": {"a": 5.33, "b": 5.65, "gamma": 90.0}}}, "values": {"surface_energy_J_per_m2": 1.35, "ionisation_energy_eV": 5.98, "electron_affinity_eV": 1.22, "ionisation_energy_hse06_eV": 6.66, "electron_affinity_hse06_eV": 0.63, "gap_at_face_eV": 4.37, "filled_surface_states_above_valence_top_eV": 0.38, "tensile_surface_stress_averaged_over_directions_N_per_m": -0.3, "outer_atoms_move_out_from_slab_middle_A": {"O": -0.09}}, "ground_state": {"method": "r²SCAN", "program": "dft", "energy_above_hull_meV_per_atom": 37, "magnetic_order": "none"}, "notes_on_the_results": {"notes": ["The remaining notes are on the crystal's structure and ground state.", "The crystal lies 37 meV per atom above another structure of this formula, a measured one (COD 4501808) in space group Ia-3."]}, "run_times": {"this_property": ["The learned potential PET-OMat, first guess at the structure, which DFT may not use (10 atoms): 8 s on 4 vCPUs (Intel Xeon).", "The learned potential PET-OMat, screening and relaxations of candidate slabs, 3 runs (at most 128 atoms): from 40 s (1 face) to 6.3 min (13 faces) on 16 vCPUs, summing to 7.7 min.", "r²SCAN relaxation in a fixed cell (30 atoms, 12 k-points, cell with vacuum, 4 steps): 24 s on 4 vCPUs (Intel Xeon 6975P-C).", "r²SCAN single point, 3 runs: from 5 s (10 atoms, 112 k-points) to 22 s (30 atoms, 16 k-points, cell with vacuum) on 4 vCPUs, summing to 32 s.", "r²SCAN relaxation in a fixed cell, 5 runs (cell with vacuum): from 12 s (30 atoms, 16 k-points, 6 steps) to 27 s (50 atoms, 12 k-points, 7 steps) on 16 vCPUs (AMD EPYC), summing to 89 s.", "r²SCAN single point, 4 runs (16 k-points, cell with vacuum): from 9 s (30 atoms) to 18 s (50 atoms) on 16 vCPUs (AMD EPYC), summing to 53 s.", "r²SCAN single point, 5 runs: from 6 s (10 atoms, 96 k-points) to 13 s (30 atoms, 9 k-points, cell with vacuum) on 4 vCPUs (AMD EPYC), summing to 48 s.", "r²SCAN single point with band energies, 3 runs (50 atoms, 16 k-points, cell with vacuum): from 14 s (bands at 14 k-points) to 37 s (bands at 38 k-points) on 16 vCPUs (AMD EPYC), summing to 81 s.", "r²SCAN single point with band energies, 2 runs (10 atoms, bands at 1 k-point): 3 s (50 k-points) and 3 s (4×4×4 k-mesh) on 4 vCPUs (AMD EPYC).", "HSE06 single point with band energies (10 atoms, 50 k-points, bands at 2 k-points): 9 s on 16 vCPUs (AMD EPYC).", "HSE06 single point, 3 runs (30 atoms, 9 k-points, cell with vacuum): 27 to 31 s each on 16 vCPUs (AMD EPYC), summing to 86 s.", "Together these used 3.6 vCPU-hours.", "These runs were for 3 cuts of its faces together."]}}